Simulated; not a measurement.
{"formula": "Ca2LaAu2", "space_group": "Pmmn", "property": "optical response and colour of a metal", "method": {"name": "r²SCAN", "program": "dft", "known_error": "In our tests on 21 metals, its reflectance near 633 nm missed the measured one by 4 percentage points in the median, but by 19 to 28 in copper, TiN and AuAl₂, and in an earlier test by 38 in VN."}, "notes": ["The spectrum is that of independent particles, without local fields or spin–orbit coupling. The free electrons' damping isn't calculated, but taken as 0.1 eV. The transitions between bands are smeared by 0.1 eV, and their lifetimes, which would smooth peaks and dips, are left out.", "A reflectance is a flat surface's at normal incidence, and the colour is that of its mirror reflection in daylight. They and ε are means over polarisations. The film is free-standing and has that mean ε, and the sunlight is AM1.5G. The sphere is far smaller than the wavelength, and a value for a range is a mean over photon energy. The dip is the lowest clear local minimum from 390 to 750 nm, and its place is only rough.", "r²SCAN puts the filled d bands of Au too high, so any transitions from them begin too low, in a true metal by some tenths of an eV. r²SCAN misplaces the f levels of La, so the transitions from or to them are unreliable.", "The lowest plasmon is taken as the first energy at which ε₁ rises through zero with an ε₂ under 2, or under 5 if that zero is sharp. The strongest peak of energy loss can lie far higher. Over 8 eV ε₁ often grazes zero, so the plasmon can be many eV wide, and another zero could have counted. Its energy hasn't been tested against measurement."], "structure": {"origin_choice": 2, "cell": {"a": 5.092, "b": 5.206, "c": 11.003}, "sites": [["Ca", "2a", 0.25, 0.25, 0.0048], ["Ca", "2a", 0.25, 0.25, 0.3304], ["La", "2a", 0.25, 0.25, 0.6649], ["Au", "2b", 0.25, 0.75, 0.1634], ["Au", "2b", 0.25, 0.75, 0.5097]], "relaxed_in": "r²SCAN", "starting_structure": "a calculated one from the Alexandria database"}, "values": {"unscreened_plasma_energy_of_free_electrons_eV": 2.85, "least_unscreened_plasma_energy_over_polarisations_eV": 2.05, "polarisation_of_plasmon_and_onset": "along a", "lowest_plasmon_eV": 10.86, "interband_onset_eV": null, "reflectance_percent": {"450 nm": 51, "550 nm": 69, "633 nm": 66, "650 nm": 65}, "permittivity_at_633_nm": {"ε1": -10, "ε2": 14}, "dip_in_reflectance": {"wavelength_nm": 720, "reflectance_percent": 61}, "interband_ε2": {"0.5 eV": 73, "0.75 eV": 44, "1 eV": 27, "1.25 eV": 23, "1.5 eV": 20, "2 eV": 12, "3 eV": 2.5, "5 eV": 7.5}, "plasmonic_quality_−ε1/ε2_at_633_nm": 0.76, "colour_CIELAB": {"L*": 85, "a*": -5, "b*": 15, "C*": 16}, "sunlight_absorbed_by_an_opaque_piece_percent": 38, "daylight_through_a_10_nm_film_percent": 46, "width_of_hyperbolic_range_eV": 0.0, "absorption_of_a_small_sphere_in_water_um2_per_um3": {"400 to 700 nm": 46, "700 to 1350 nm": 6.5}, "mean_interband_ε2_from_800_to_2500_nm": 34}, "ground_state": {"method": "r²SCAN", "program": "dft", "energy_above_hull_meV_per_atom": 64, "magnetic_order": "none"}, "notes_on_the_results": {"notes": ["The free electrons' plasma energy is 2.85 eV (3.2 along a, 3.1 along b and 2.1 along c). The plasmon is given for light polarised along a, where the crystal conducts best. That polarisation's ε₁ first rises through zero at 3.15 eV, but with an ε₂ of 2.6 that is too damped to count as a plasmon. With such a loss a zero counts only if its width is under a fifth of its energy, and this one's width is 0.66 eV. The lowest zero that is sharp, or has little loss, is the plasmon at 10.86 eV. By axis, the lowest plasmons are: none under 8 eV (a zero at 3.15 eV is too damped) along a, 3.04 eV along b and none under 8 eV (a zero at 0.15 eV is too damped) along c.", "Up to 8 eV, the mean ε₂ of the transitions between bands has a local peak of 7.5 at 5.0 eV. For light polarised along a, the ε₂ of the transitions between bands is already over 1 at 0.3 eV, the lowest energy that is looked at, so no onset is given. A clear window, in which it stays under 1 just above the plasmon, is looked for only where the plasmon lies under 5 eV.", "At 633 nm, depending on the polarisation, it reflects 69% along a, 65% along b and 65% along c, a contrast of 4 points.", "Between 0.5 and 5 eV, a small sphere of it in water absorbs with its most prominent peak at 2.82 eV, where its cross-section for each volume is 86 μm² per μm³ and ε is −3.0 + 3.0i for the polarisation that absorbs most. The sphere's plasmon needs ε₁ near −3.5 and a small ε₂.", "From 5.81 eV to 6.28 eV, ε₁ is negative for one polarisation and positive for another, and that is the widest of several such stretches. But to count as hyperbolic it has to be larger in size than ε₂ in both, and no such range is 0.05 eV wide. Within that stretch it comes nearest at 5.92 eV, where ε is −0.79 + 4.3i along a, −0.19 + 4.6i along b and 0.21 + 4.7i along c."]}, "run_times": {"this_property": ["r²SCAN single point with independent-particle optics (10 atoms, 210 k-points, 105-point k-mesh for the optics, 195 bands, k·p interpolation between the k-points): 2.2 min on 4 vCPUs (Intel Xeon)."]}}